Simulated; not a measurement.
{"formula": "Ag2Mn(BO3)2", "space_group": "R-3", "property": "magnetic ordering temperature, exchange couplings and magnons", "method": {"name": "r²SCAN+U (U = 1.7 eV on Mn) fit to collinear orders' energies, with a classical Monte Carlo", "program": "The DFT code and UppASD 6.0.2", "known_error": "On oxides and fluorides with a U it was mostly too low, and came within a quarter of the measured ordering temperature for 7 of 9 in our first test but only 1 of 11 in a second, where it gave 0.1 to 2 times the measured one, and it was far too high for a ferromagnetic iodide."}, "notes": ["The couplings are from the energies of collinear orders, with the relaxed crystal held. 6 runs were made, in cells of up to 22 atoms. The k-meshes have 40 to 48 points.", "They are fitted to E = −Σ J e·e over pairs of unit vectors, so a positive J favours parallel spins. There are 3 couplings, out to 8.0 Å, which take in those of longer bonds. They have as many terms as there are energies, so nothing tests the fit.", "The magnons are from linear spin-wave theory without anisotropy.", "The Curie–Weiss temperature is much rougher than an ordering temperature, and can have the wrong sign where couplings compete.", "A coupling's neighbours are the number of such pairs that an atom of its first site has, on average.", "With the same couplings, quantum spins S would have mean-field and Curie–Weiss temperatures (S + 1)/S times as large as these classical ones.", "With a U the couplings and magnons may still be too strong. Classical spins order too low, which can hide that in the temperature.", "The remaining notes are on the crystal's structure and ground state.", "In our tests on oxides, the gap in r²SCAN with a U missed measured ones by 0.5 eV on average, and was about as often too wide as too narrow.", "r²SCAN+U can choose the wrong magnetic order, or give one to a crystal that really has none."], "caution": "Some of these results are doubtful; see the notes after them.", "structure": {"cell": {"a": 4.819, "c": 17.269}, "sites": [["Ag", "6c", 0, 0, 0.1908], ["Mn", "3a", 0, 0, 0], ["B", "6c", 0, 0, 0.3938], ["O", "18f", 0.0221, 0.4165, 0.2689]], "relaxed_in": "r²SCAN+U (U = 1.7 eV on Mn)", "starting_structure": "a calculated one from the Open Quantum Materials Database"}, "values": {"neel_temperature_K": 62, "mean_field_temperature_K": 106, "curie_weiss_temperature_K": 101, "model_keeps_the_order": true, "magnon_bandwidth_meV": 27, "fastest_magnon_speed_km_per_s": 1.4, "slowest_magnon_speed_km_per_s": 0.32, "mean_spins_with_what_they_induce_μB": {"Mn": 3.0}, "chief_couplings": [{"pair": "Mn–Mn", "distance_Å": 4.82, "neighbours": 6, "spins": "parallel", "J_meV": 4.46}, {"pair": "Mn–Mn", "distance_Å": 6.39, "neighbours": 6, "spins": "opposed", "J_meV": -0.07}, {"pair": "Mn–Mn", "distance_Å": 8.01, "neighbours": 6, "spins": "opposed", "J_meV": -0.02}]}, "ground_state": {"method": "r²SCAN+U", "program": "dft", "energy_above_hull_meV_per_atom": 45, "magnetic_order": "antiferromagnetic"}, "notes_on_the_results": {"notes": ["All of one atom's couplings add up to: Mn +27.3 meV. In such a sum each counts as positive where it favours this order. In the model, parallel spins lie 0.55 meV per spin above this order, with the structure held.", "In the model this order is stable against every small turn, so no spiral, canting or other order lies lower.", "In one direction its order has next to no stiffness, since its layers or chains are hardly coupled or since couplings cancel, and a lone layer or chain of such spins never quite orders. So the Monte Carlo's figure is only an estimate: the temperature at which the order spreads across the finite sample that was simulated, or across one of its layers. Whether and where the real crystal orders would depend on its anisotropy and on quantum fluctuations, which are left out.", "The remaining notes are on the crystal's structure and ground state.", "The crystal's relaxation began in space group P-1 with 11 atoms in the primitive cell, and ended within 0.03 Å of the higher symmetry of space group R-3."]}, "run_times": {"this_property": ["r²SCAN+U single point, 6 runs (22 atoms, spin-polarised): from 8 s to 15 s (both of those: 40 k-points) on 16 vCPUs, summing to 58 s.", "UppASD, classical Heisenberg Monte Carlo temperature scan with the model's ground state and spin waves (2 spins and 18 couplings per cell, supercells of some thousands of spins): 23 s on 16 vCPUs (Intel Xeon).", "Together these used 22 vCPU-minutes."]}}